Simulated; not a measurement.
{"formula": "Cs2PuO2Cl4", "space_group": "C2/m", "property": "relaxed structure and formation energy", "method": {"name": "r²SCAN+U (U = 1 eV on Pu)", "program": "dft", "known_error": "On 18 oxides and halides of Np and Pu in our tests, each left out of the fit of its elements' energies, it missed measured formation enthalpies by 0.04 eV per atom on average, but, partly against estimated enthalpies, it put some halides 0.05 to 0.27 too low."}, "notes": ["A learned potential took the relaxation's first steps, and DFT finished it. No distortion of lower symmetry was looked for, except any that an order of spins or orbitals brings, so the crystal may be unstable against one.", "The values with spin–orbit coupling rest on a further run, with no atom moved and the spins started along c. All the others leave it out.", "The hull is built from a list of measured and predicted phases of these elements, in the same method. Most of those were relaxed by a learned potential and then loosely by DFT, which in a few left the potential's cell as it was.", "The energies of the metals with a U, and of O₂, F₂ and Cl₂, each have a shift that is fitted to measured formation enthalpies.", "The density takes Pu's mass number as 244.", "The formation energy is relative to bcc Cs, Pu's fitted energy, O₂'s fitted energy and Cl₂'s fitted energy.", "Our list of phases has no other structure of this formula, so none was compared.", "The moments on plutonium are the spins alone, without the orbital moment, which opposes the spin and is usually as large or larger. The real moments on plutonium, and their order, may be quite different, or they may vanish.", "Plutonium has no stable isotope, so this crystal is radioactive.", "The formation energy isn't corrected for spin–orbit coupling.", "In our tests on NpO₂ and PuO₂, the gap in r²SCAN+U was 0.9 to 1.4 eV too narrow (against the measured gaps in McCleskey et al., J. Appl. Phys. 113, 013515, 2013).", "r²SCAN+U can choose the wrong magnetic order, or give one to a crystal that really has none."], "caution": "Some of these results are doubtful; see the notes after them.", "values": {"formation_energy_eV_per_atom": -2.284, "energy_above_hull_meV_per_atom": 0, "band_gap_eV": 1.75, "gap_is_direct": false, "least_direct_gap_eV": 1.83, "density_g_per_cm3": 4.21, "volume_Å3_per_atom": 29.96, "magnetic_order": "ferromagnetic", "kind_of_order_is_decided_in_this_method": false, "net_moment_μB_per_formula_unit": 2.0, "band_gap_with_spin_orbit_eV": 1.71, "dimensions_of_bonding": 3, "is_polar": false, "nearest_neighbours_Å": {"Pu–O": 1.74, "Pu–Cl": 2.68, "Cs–Cl": 3.56}, "neighbours": {"Cs": "8 Cl (4 at 3.56, 2 at 3.59 and 2 at 3.66 Å) and 3 O (1 at 3.62 and 2 at 3.95 Å) [1 more O at 4.43 Å]", "Pu": "2 O at 1.74 Å (180° apart) and 4 Cl at 2.68 Å [PuO₂Cl₄ octahedron, uneven bonds]", "O": "1 Pu at 1.74 Å and 3 Cs (1 at 3.62 and 2 at 3.95 Å)", "Cl": "1 Pu at 2.68 Å and 4 Cs (2 at 3.56, 1 at 3.59 and 1 at 3.66 Å)"}, "lowest_mixture_of_other_formulas": [{"formula": "CsCl3", "space_group": "Pnma", "share_of_atoms": 0.444, "formation_energy_eV_per_atom": -1.233, "structure_is_by_analogy": true}, {"formula": "PuO2", "space_group": "Fm-3m", "share_of_atoms": 0.333, "formation_energy_eV_per_atom": -3.613, "structure_is_from": "the Materials Project"}, {"formula": "CsCl", "space_group": "Pm-3m", "share_of_atoms": 0.222, "formation_energy_eV_per_atom": -2.236, "structure_is_from": "the Materials Project"}], "energy_above_that_mixture_meV_per_atom": -35}, "measured": ["Measured at 100 K: a = 11.785 Å, b = 7.693 Å, c = 5.728 Å and β = 97.86° (Schnaars and Wilson, Inorganic Chemistry, 2013; COD 4337001). The relaxed volume is 4.8% larger. In the measured cell, the relaxed fractional coordinates put every atom within 0.07 Å of its measured place.", "Measured: volume 28.58 Å³/atom (100 K, diffraction).", "Measured: volume 29.50 Å³/atom (141 K, diffraction)."], "structure": {"cell": {"a": 11.962, "b": 7.774, "c": 5.85, "beta": 97.57}, "sites": [["Cs", "4i", 0.3406, 0, 0.6928], ["Pu", "2a", 0, 0, 0], ["O", "4i", 0.1099, 0, 0.2261], ["Cl", "8j", 0.1022, 0.2502, 0.7895]], "relaxed_in": "r²SCAN+U (U = 1 eV on Pu)", "before_relaxation": {"source": "a measured one from the Crystallography Open Database", "space_group": "C2/m", "cell": {"a": 11.785, "b": 7.693, "c": 5.728, "beta": 97.86}, "sites": [["Cs", "4i", 0.3407, 0, 0.6925], ["Pu", "2a", 0, 0, 0], ["O", "4i", 0.1156, 0, 0.2271], ["Cl", "8j", 0.1038, 0.2502, 0.7875]]}}, "notes_on_the_results": {"notes": ["The lowest orders that were compared lie within 1 meV per magnetic atom of each other, so in this method the crystal would order only below about 10 K, if at all, unless other pairs of spins couple more strongly.", "The relaxed crystal is itself among the listed phases, one from the Materials Project, and the Materials Project or the COD lists a sample in its space group.", "The magnetic order is undecided, since the lowest states are too close to rank with confidence.", "The gap depends on the order: in r²SCAN+U and on the same k-points, another state, with opposed spins and no net moment, has a gap that is 0.08 eV wider.", "Occupations of the f shells' natural orbitals, out of 1 for each spin, with U = 1 eV on Pu: Pu, majority 0.99 × 2, 0.69, 0.38, 0.37, 0.10, 0.09 and minority 0.63, 0.27 × 2, 0.09, 0.08, 0.04, 0.00. These 5f orbitals are found without spin–orbit coupling, which would mix them, so the real states are combinations of them.", "The electrons with a U may settle in several states, and this is the lowest that a search found in this cell.", "The band gap is indirect, from the zone-boundary point k = (0, 0, 0.5) to the zone-boundary point k = (0.5, 0.5, 0). Both edges of the gap belong to the majority spin. The least direct gap within one spin lies at the zone-boundary point k = (0, 0, 0.5). Here k is in the reciprocal axes of the conventional cell."]}, "run_times": {"relaxation_and_ground_state": ["r²SCAN+U single point, 7 runs (spin-polarised): from 9 s (9 atoms, 36 k-points) to 34 s (18 atoms, 96 k-points) on 16 vCPUs, summing to 2.4 min.", "r²SCAN+U single point, 11 runs: from 8 s (9 atoms, 24 k-points, spin-polarised, light settings) to 61 s (9 atoms, 192 k-points, spin-polarised) on 4 vCPUs, summing to 4.6 min.", "r²SCAN+U search for the lowest filling of the orbitals, 2 runs (9 atoms, 8 k-points, spin-polarised, light settings): 6 to 31 s each on 4 vCPUs.", "r²SCAN+U relaxation (9 atoms, 36 k-points, spin-polarised, 8 steps): 43 s on 16 vCPUs (Intel Xeon).", "r²SCAN+U single point with band energies (9 atoms, 192 k-points, bands at 78 k-points, spin-polarised): 30 s on 16 vCPUs (Intel Xeon).", "r²SCAN+U single point with band energies (9 atoms, 192 k-points, bands at 38 k-points, spin-polarised): 2.4 min on 4 vCPUs (Intel Xeon Platinum 8488C).", "r²SCAN+U single point with band energies (9 atoms, 24 k-points, bands at 17 k-points, spin-polarised): 6 s on one H100 GPU.", "r²SCAN+U+SOC single point with band energies (9 atoms, 24 k-points, bands at 17 k-points): 25 s on 16 vCPUs (AMD EPYC 9R45).", "Together these used 95 vCPU-minutes and 6 s of an H100."]}}